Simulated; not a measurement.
{"formula": "PdIn", "space_group": "Pm-3m", "property": "relaxed structure and ground state", "method": {"name": "optB86b-vdW", "program": "VASP 6.6.1", "in_general": "The crystal is relaxed with density functional theory in VASP, a plane-wave PAW code, using optB86b-vdW, a nonlocal van der Waals functional, with spin. DFT starts from a learned potential's guess (PET-MAD or PET-OMat) where that lies near the starting structure, and from the starting structure too where the guess goes far. A few collinear magnetic orders are tried wherever a moment survives, and the relaxation keeps the starting symmetry unless such an order lowers it. All this is at 0 K, for perfectly ordered crystals, without zero-point energy, spin–orbit coupling or a Hubbard U. VASP gives the energies, forces and stresses, and our own optimiser moves the atoms and the cell, with the stress corrected for the finite cutoff."}, "structure": {"cell": {"a": 3.273}, "sites": [["Pd", "1a", 0, 0, 0], ["In", "1b", 0.5, 0.5, 0.5]], "relaxed_in": "optB86b-vdW", "starting_structure": "a calculated one from the Materials Project", "before_relaxation": {"space_group": "Pm-3m", "cell": {"a": 3.272}, "sites": [["Pd", "1a", 0, 0, 0], ["In", "1b", 0.5, 0.5, 0.5]]}}, "values": {"volume_Å3_per_atom": 17.53, "density_g_per_cm3": 10.48, "formation_energy_eV_per_atom": -0.5, "band_gap_eV": 0.0, "magnetic_order": "none"}, "notes_on_the_results": {"notes": ["Relaxed PdIn: space group Pm-3m, 2 atoms in the primitive cell, 17.53 Å³ per atom, 10.48 g/cm³", "Neighbours: Pd has 8 In at 2.83 Å and 6 Pd at 3.27 Å. In has 8 Pd at 2.83 Å and 6 In at 3.27 Å.", "Formation energy: −0.500 eV per atom, from fcc Pd (space group Fm-3m, ferromagnetic in optB86b-vdW, unlike the real metal) and tetragonal In (space group I4/mmm).", "Magnetism: no moments. No lower state came from starting with parallel spins.", "Band gap (optB86b-vdW): none, so it is a metal. The density of states at the Fermi level, averaged over about 0.1 eV, is 0.38 per eV per atom."]}, "run_times": {"this_calculation": ["VASP, optB86b-vdW single point, 3 runs (2 atoms, light settings): from 16 s (128 k-points, spin-polarised) to 18 s (1,024 k-points) on 16 vCPUs, summing to 52 s.", "The learned potential PET-OMat, finite-difference Hessian to precondition DFT's relaxation, 2 runs (2 atoms): 11 to 12 s each on 4 vCPUs (Intel Xeon).", "VASP, optB86b-vdW relaxation, 2 runs (2 atoms, 3 steps): 43 s (1,372 k-points) and 49 s (3,456 k-points) on 16 vCPUs (AMD EPYC).", "VASP, optB86b-vdW single point with band energies (2 atoms, 1,372 k-points, bands at 140 k-points): 30 s on 16 vCPUs (Intel Xeon).", "Together these used 48 vCPU-minutes."]}}